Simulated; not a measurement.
{"formula": "C4H12CaO10", "space_group": "P-1", "property": "effective masses", "method": {"name": "r²SCAN+rVV10 without spin–orbit coupling or phonons, as the bare bands' conductivity masses, averaged over each edge's carriers at 300 K", "program": "The DFT code and BoltzTraP2 26.3.1"}, "notes": ["A carrier's mass is the harmonic mean over directions.", "The distance to the next band is the least at one k-point, among the states within 0.1 eV of the edge.", "Values are capped at 50 mₑ. A heavier mass is only rough, and the interpolation's noise can make it far too light.", "Coordinates of k are in the reciprocal axes of the conventional cell.", "The remaining notes are on the crystal's structure and ground state.", "The gap in r²SCAN+rVV10 is typically 20 to 30% too narrow, by our tests."], "caution": "Some of these results are doubtful; see the notes after them.", "values": {"electron_mass_mₑ": 5.8, "electron_masses_by_direction_mₑ": {"along a": 3.3, "at 15° from [01−1]": 5.9, "at 19° from the normal to the ac plane": 23}, "electron_density_of_states_mass_mₑ": 5.5, "effective_density_of_conduction_states_at_300_K_per_cm3": 3.3e+20, "conduction_bottom_at": "zone-boundary point k = (0.5, 0, −0.5)", "distance_to_the_next_conduction_band_eV": 0.01, "hole_mass_mₑ": 5.7, "hole_masses_by_direction_mₑ": {"at 20° from [101]": 2.5, "at 9° from [10−1]": 8.8, "normal to the ac plane": "over 50"}, "hole_density_of_states_mass_mₑ": 7.0, "effective_density_of_valence_states_at_300_K_per_cm3": 4.6e+20, "valence_top_at": "zone-boundary point k = (0, 0.5, 0)", "distance_to_the_next_valence_band_eV": 0.03}, "structure": {"cell": {"a": 6.097, "b": 8.205, "c": 10.229, "alpha": 94.67, "beta": 105.09, "gamma": 108.43}, "sites": [["Ca", "2i", 0.1491, 0.3026, 0.2263], ["H", "2i", 0.0217, 0.2542, 0.7937], ["H", "2i", 0.1827, 0.5112, 0.9313], ["H", "2i", 0.1804, 0.9419, 0.045], ["H", "2i", 0.2122, 0.8629, 0.6338], ["H", "2i", 0.2542, 0.7834, 0.0328], ["H", "2i", 0.2306, 0.0195, 0.4097], ["H", "2i", 0.2825, 1.008, 0.7668], ["H", "2i", 0.2636, 0.2613, 0.6283], ["H", "2i", 0.3315, 0.5265, 0.5684], ["H", "2i", 0.3881, 0.1937, 0.0352], ["H", "2i", 0.4726, 0.1715, 0.4435], ["H", "2i", 0.5122, 0.1589, 0.178], ["C", "2i", 0.0778, 0.369, 0.746], ["C", "2i", 0.1222, 0.6522, 0.3856], ["C", "2i", 0.3108, 0.3745, 0.7087], ["C", "2i", 0.488, 0.3566, 0.837], ["O", "2i", 0.1113, 0.8168, 0.004], ["O", "2i", 0.1185, 0.5232, 0.8348], ["O", "2i", 0.1834, 0.5222, 0.4091], ["O", "2i", 0.2168, 0.8818, 0.7303], ["O", "2i", 0.2129, 0.7997, 0.4636], ["O", "2i", 0.2978, 0.1417, 0.4013], ["O", "2i", 0.3272, 0.5137, 0.1003], ["O", "2i", 0.3541, 0.152, 0.1175], ["O", "2i", 0.416, 0.5319, 0.6668], ["O", "2i", 0.4336, 0.2099, 0.8752]], "relaxed_in": "r²SCAN+rVV10", "starting_structure": "a measured one from the Crystallography Open Database"}, "ground_state": {"method": "r²SCAN+rVV10", "program": "dft", "energy_above_hull_meV_per_atom": 71, "magnetic_order": "none"}, "notes_on_the_results": {"notes": ["Holes, whose edge lies at the zone-boundary point k = (0, 0.5, 0): 2.50 mₑ at 20° from [101], 8.80 at 9° from [10−1] and 64 normal to the ac plane, with a harmonic mean of 5.67. Their density-of-states mass, with all bands and valleys, is 6.98 mₑ. At the edge's own wavevector, the next band lies 0.26 eV lower. Among the states within 0.1 eV of the edge, that vertical distance falls to about 0.03 eV.", "The remaining notes are on the crystal's structure and ground state.", "Its volume ends 5% smaller than in the measured structure from which it began. The calculation leaves out thermal and zero-point expansion."], "on_the_method": {"known_error": "We have no test on bands as narrow as its electrons' and holes', whose masses depend strongly on the functional, and whose real carriers often hop as small polarons."}}, "run_times": {"this_property": ["r²SCAN+rVV10 single point with band energies, 5 runs (54 atoms, 24 k-points): from 16 s (bands at 27 k-points) to 45 s (bands at 320 k-points) on 16 vCPUs (AMD EPYC), summing to 2.7 min.", "BoltzTraP2, band interpolation and Boltzmann transport (54 atoms, 4 bands, 348 irreducible k-points): 5 s on 4 vCPUs (AMD EPYC).", "Together these used 44 vCPU-minutes."]}}